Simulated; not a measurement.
{"formula": "Rb4Ce3PuSe8", "space_group": "R-3m", "property": "Bader charges", "method": {"name": "r²SCAN+rVV10, with Bader's analysis of the density", "program": "our DFT code", "known_error": "In our tests on over 100 crystals, our DFT code's and VASP's mean charges of an element differed by 0.01 e in the median, and by about 0.3 e at most, in perchlorates, where our DFT code's match a calculation with all the electrons."}, "notes": ["A Bader charge is not an oxidation state: in a salt it's usually smaller, and in an alloy it also counts how the atoms share the space.", "Our own script averages the atoms' charges, and gives any maximum of the density on a bond between two like atoms of a non-metal or metalloid to those atoms.", "The values leave out spin–orbit coupling.", "The remaining notes are on the crystal's structure and ground state.", "r²SCAN leaves the 4f electron of trivalent Ce at the Fermi level, which can make an insulator a metal. A partly filled 4f shell has several states in r²SCAN, and a calculation can end in one that is up to 0.1 eV per atom above the lowest.", "A partly filled 5f shell has several states in r²SCAN, and a calculation can end in one that is up to 0.1 eV per atom above the lowest, with another gap and another ranking of the magnetic orders.", "r²SCAN puts the filled 5f levels of plutonium too high and the empty ones too low, so the real gap may be much wider than r²SCAN's.", "r²SCAN+rVV10 can choose the wrong magnetic order, or give one to a crystal that really has none."], "caution": "The crystal's structure or ground state is in some doubt; see the notes after the results.", "values": {"mean_charges_e": {"Rb": 0.79, "Ce": 1.82, "Pu": 1.76, "Se": -1.3}, "mean_basin_volumes_Å3": {"Rb": 28.9, "Ce": 21.6, "Pu": 22.3, "Se": 39.9}}, "structure": {"cell": {"a": 8.757, "c": 23.589}, "sites": [["Rb", "3a", 0, 0, 0], ["Rb", "9e", 0.5, 0, 0], ["Ce", "9d", 0.5, 0, 0.5], ["Pu", "3b", 0, 0, 0.5], ["Se", "6c", 0, 0, 0.2346], ["Se", "18h", 0.1651, 0.8349, 0.567]], "relaxed_in": "r²SCAN+rVV10", "starting_structure": "a calculated one from the Alexandria database"}, "ground_state": {"method": "r²SCAN+rVV10", "program": "our DFT code", "energy_above_hull_meV_per_atom": 0, "magnetic_order": "ferrimagnetic"}, "notes_on_the_results": {"notes": ["The remaining notes are on the crystal's structure and ground state.", "The ground state's moments on plutonium are the spins alone, without the orbital moments that spin–orbit coupling brings. The real moments on plutonium, and their order, may be quite different, or they may vanish."]}, "run_times": {"this_property": ["Our DFT code, r²SCAN+rVV10 single point with Bader charges (16 atoms, 108 k-points, spin-polarised): 4.9 min on 16 vCPUs (Intel Xeon)."]}}